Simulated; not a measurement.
{"formula": "CaFeSi2O6", "space_group": "C2/c", "property": "relaxed structure and ground state", "method": {"name": "BEEF-vdW", "program": "VASP 6.6.1", "in_general": "The crystal is relaxed with density functional theory in VASP, a plane-wave PAW code, using BEEF-vdW, a nonlocal van der Waals functional that was trained on molecules, solids and surfaces, with spin. DFT starts from a learned potential's guess (PET-MAD or PET-OMat) where that lies near the starting structure, and from the starting structure too where the guess goes far. A few collinear magnetic orders are tried wherever a moment survives, and the relaxation keeps the starting symmetry unless such an order lowers it. All this is at 0 K, for perfectly ordered crystals, without zero-point energy, spin–orbit coupling or a Hubbard U. VASP gives the energies, forces and stresses, and our own optimiser moves the atoms and the cell, with the stress corrected for the finite cutoff."}, "caution": "Some of these results are doubtful; see the notes after them.", "values": {"volume_Å3_per_atom": 11.66, "density_g_per_cm3": 3.53, "formation_energy_eV_per_atom": -2.543, "band_gap_eV": 0.16, "least_direct_gap_eV": 0.16, "magnetic_order": "ferromagnetic", "net_spin_moment_μB_per_formula_unit": 4.0, "largest_atomic_spin_moment_μB": 3.44}, "structure": {"cell": {"a": 10.022, "b": 9.088, "c": 5.284, "beta": 104.33}, "sites": [["Ca", "4e", 0, 0.2004, 0.25], ["Fe", "4e", 0, 0.5879, 0.25], ["Si", "8f", 0.2113, 0.0936, 0.7668], ["O", "8f", 0.1221, 0.4067, 0.1551], ["O", "8f", 0.1345, 0.2461, 0.6741], ["O", "8f", 0.1506, 0.0211, 0.0095]], "relaxed_in": "BEEF-vdW", "starting_structure": "a measured one from the Crystallography Open Database", "before_relaxation": {"space_group": "C2/c", "cell": {"a": 9.845, "b": 9.029, "c": 5.245, "beta": 104.78}, "sites": [["Ca", "4e", 0, 0.1997, 0.25], ["Fe", "4e", 0, 0.5925, 0.25], ["Si", "8f", 0.2122, 0.0924, 0.7675], ["O", "8f", 0.1196, 0.4099, 0.1523], ["O", "8f", 0.1372, 0.2464, 0.6768], ["O", "8f", 0.1499, 0.0197, 0.0074]]}}, "measured": ["Measured at 298 K: a = 9.845 Å, b = 9.029 Å, c = 5.245 Å and β = 104.78° (Redhammer, American Mineralogist, 2006; COD 9010072). The relaxed volume is 3.4% larger. In the measured cell, the relaxed fractional coordinates put every atom within 0.05 Å of its measured place."], "notes_on_the_results": {"notes": ["Relaxed CaFeSi₂O₆: space group C2/c, 20 atoms in the primitive cell, 11.66 Å³ per atom, 3.53 g/cm³", "Neighbours: Ca has 8 O (4 at 2.35 to 2.36 and 4 at 2.68 to 2.74 Å). Fe has 6 O (2 at 2.13, 2 at 2.18 and 2 at 2.19 Å) [FeO₆ octahedron, angles 82 to 94°]. Si has 4 O at 1.60 to 1.70 Å [SiO₄ tetrahedron, angles 104 to 118°]. O1 has 1 Si at 1.62 Å, 2 Fe at 2.18 and 2.19 Å and 1 Ca at 2.36 Å. O2 has 1 Si at 1.60 Å, 1 Fe at 2.13 Å and 1 Ca at 2.35 Å. O3 has 2 Si at 1.68 and 1.70 Å (136° apart) and 2 Ca at 2.68 and 2.74 Å. The shortest Fe–Fe distance is 3.09 Å, Si–Si 3.14 Å, Ca–Si 3.17 Å, Ca–Fe 3.27 Å and Fe–Si 3.35 Å.", "Formation energy: −2.543 eV per atom, from fcc Ca (space group Fm-3m), ferromagnetic bcc Fe (space group Im-3m), Si (space group Fd-3m) and O₂ molecules.", "Magnetism: undecided, since the lowest states are too close to rank with confidence. One has opposed spins and no net moment, and the results here are for another, which is ferromagnetic, with a net moment of 4.00 μB per formula unit (μ₀M = 0.400 T). The moments within atomic spheres, whose radii are about 0.4 of each atom's shortest bond and so grow with it, are Fe 3.44, O1 0.07, O2 0.04 μB.", "No state is clearly lower than this one, of those found from 11 collinear starts. On the structure relaxed from parallel spins, rougher runs with fewer k-points give the states these energies in meV per Fe, by the share of Fe–Fe pairs that are opposed: none at 3.09 Å, all at 5.85 Å and all at 6.76 Å, −5.1; parallel, 0; none at 3.09 Å, half at 5.85 Å and half at 6.76 Å, +2.1; half at 3.09 Å, all at 5.85 Å and half at 6.76 Å, +25; all at 3.09 Å, none at 5.85 Å and all at 6.76 Å, +53. With the full k-points, and relaxed only where that promised a gain, the best other state lies 2.9 meV per Fe lower. That is within these runs' error, and here parallel spins are shown. The list leaves out further states, from +26 up.", "Band gap (BEEF-vdW): 0.16 eV, direct, at Γ. Both edges belong to the minority spin."]}, "run_times": {"this_calculation": ["VASP, BEEF-vdW single point, 21 runs: from 44 s (20 atoms, 40 k-points, light settings) to 7.7 h (40 atoms, 120 k-points, spin-polarised) on 32 vCPUs, summing to 13 h.", "The learned potential PET-OMat, finite-difference Hessian to precondition DFT's relaxation, 3 runs: from 10 s (20 atoms) to 16 s (40 atoms) on 4 vCPUs (AMD EPYC), summing to 40 s.", "VASP, BEEF-vdW relaxation, 3 runs (spin-polarised): from 25 min (20 atoms, 90 k-points, 5 steps) to 60 min (40 atoms, 24 k-points, 7 steps) on 32 vCPUs (Intel Xeon), summing to 2.1 h.", "VASP, BEEF-vdW single point with band energies (20 atoms, 240 k-points, bands at 191 k-points, spin-polarised): 64 min on 32 vCPUs (AMD EPYC).", "Together these used 529 vCPU-hours."]}}